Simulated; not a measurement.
{"formula": "Zr2Co4P3", "space_group": "P-62m", "property": "vacancy", "of": {"defect": "Zr vacancy", "charge": 0}, "method": {"name": "r²SCAN supercell, relaxed in a fixed cell", "program": "dft", "known_error": "In 25 pure metals the vacancy's energy was 0.3 eV from the measured one on average and up to 1.1 eV off; no alloy or metallic compound was checked, and of magnetic compounds only two oxides, whose O vacancies were 0.3 and 0.9 eV too high."}, "notes": ["An element's sites are numbered in the order in which the structure lists them.", "The remaining notes are on the crystal's structure and ground state.", "r²SCAN can give a metal moments that are too large, or that the real one lacks, and can choose the wrong order."], "caution": "The crystal's structure or ground state is in some doubt; see the notes after the results.", "structure": {"cell": {"a": 12.015, "c": 3.653}, "sites": [["Zr", "2c", "1/3", "2/3", 0], ["Zr", "3f", 0.4423, 0, 0], ["Zr", "3g", 0.8242, 0, 0.5], ["Co", "1a", 0, 0, 0], ["Co", "3g", 0.2772, 0, 0.5], ["Co", "6j", 0.1805, 0.373, 0], ["Co", "6k", 0.1261, 0.6439, 0.5], ["P", "3f", 0.1759, 0, 0], ["P", "3f", 0.6541, 0, 0], ["P", "6k", 0.1743, 0.4807, 0.5]], "relaxed_in": "r²SCAN", "starting_structure": "a calculated one from the Materials Project"}, "values": {"formation_energy_with_its_atom_put_in_its_element_eV": null, "element_as": null, "change_of_net_moment_muB": null}, "ground_state": {"method": "r²SCAN", "program": "dft", "energy_above_hull_meV_per_atom": 0, "magnetic_order": "ferromagnetic", "kind_of_order_is_decided_in_this_method": false}, "notes_on_the_results": {"notes": ["Its energy isn't settled. It changes the moments of atoms over 5.1 Å away by up to 0.5 μB, so the supercell has left the crystal's magnetic state. In a supercell of 108 atoms that repeats every 11.0 Å, the calculation gave 2.89 eV for the vacancy on Zr2, against ω-Zr (space group P6/mmm, lower in r²SCAN than its usual form). The cell's net moment changed by −3.71 μB. A lone vacancy's energy in this crystal may be very different, so nothing here counts as a value. A learned potential (PET-OMat) gave DFT its first guess.", "The remaining notes are on the crystal's structure and ground state.", "The magnetic order is undecided, since the lowest states are too close to rank with confidence."]}, "run_times": {"this_property": ["The learned potential PET-OMat, relaxations of a supercell with a vacancy (107 atoms, 3 defect positions): 48 s on 16 vCPUs (AMD EPYC).", "r²SCAN relaxation in a fixed cell, 3 runs (3×3×3 k-mesh, spin-polarised): from 4.2 min (108 atoms, 5 steps) to 14 min (107 atoms, 12 steps) on 16 vCPUs (AMD EPYC), summing to 25 min.", "r²SCAN single point, 5 runs (spin-polarised): from 43 s (36 atoms, 81 k-points) to 21 min (107 atoms, 150 k-points) on 16 vCPUs (AMD EPYC), summing to 44 min.", "Together these used 19 vCPU-hours.", "Its runs, timed or not, include those on the perfect crystal, but not any shared ones behind its element's energy."]}}